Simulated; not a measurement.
{"formula": "CaNiN", "space_group": "P4_2/mmc", "property": "relaxed structure and formation energy", "method": {"name": "r²SCAN", "program": "dft", "known_error": "On magnetic metals in our tests, it missed measured formation enthalpies by 0.08 eV per atom and volumes by 2% on average. Its competing phases and elements may have used any of our builds. Put on one zero, their energies agreed within 0.13 meV per atom in nine of ten, but about one magnetic run in fifty ended in another state."}, "notes": ["A learned potential took the relaxation's first steps, and DFT finished it. No distortion of lower symmetry was looked for, except any that an order of spins or orbitals brings, so the crystal may be unstable against one.", "The hull is built from a list of measured and predicted phases of these elements, in the same method. Most of those were relaxed by a learned potential and then loosely by DFT, which in a few left the potential's cell as it was.", "In our tests the cohesive energies of 22 transition metals missed by 0.4 eV per atom on average, and a compound carries its elements' errors in proportion.", "The formation energy is relative to fcc Ca, ferromagnetic fcc Ni and N₂ molecules.", "Our list of phases has no other structure of this formula, so none was compared."], "caution": "Some of these results are doubtful; see the notes after them.", "structure": {"cell": {"a": 3.544, "c": 6.995}, "sites": [["Ca", "2e", 0, 0, 0.25], ["Ni", "2b", 0.5, 0.5, 0], ["N", "2c", 0, 0.5, 0]], "relaxed_in": "r²SCAN", "before_relaxation": {"source": "a measured one from the Crystallography Open Database", "space_group": "P4_2/mmc", "cell": {"a": 3.581, "c": 7.01}, "sites": [["Ca", "2e", 0, 0, 0.25], ["Ni", "2b", 0.5, 0.5, 0], ["N", "2c", 0, 0.5, 0]]}}, "values": {"formation_energy_eV_per_atom": -0.77, "energy_above_hull_meV_per_atom": 0, "cohesive_energy_eV_per_atom": 4.61, "band_gap_eV": 0.0, "states_at_fermi_level_per_eV_per_atom": 0.05, "unenhanced_sommerfeld_coefficient_mJ_per_K2_per_mol_of_atoms": 0.11, "density_g_per_cm3": 4.26, "volume_Å3_per_atom": 14.64, "magnetic_order": "antiferromagnetic", "kind_of_order_is_decided_in_this_method": true, "net_moment_μB_per_formula_unit": 0.0, "dimensions_of_bonding": 3, "is_polar": false, "nearest_neighbours_Å": {"Ni–N": 1.77, "Ca–N": 2.49}, "neighbours": {"Ca": "4 N at 2.49 Å and 8 Ni at 3.06 Å [CaN₄ tetrahedron, angles 91 to 120°]", "Ni": "2 N at 1.77 Å (180° apart) and 8 Ca at 3.06 Å", "N": "2 Ni at 1.77 Å (180° apart) and 4 Ca at 2.49 Å [NNi₂Ca₄ octahedron]"}, "shortest_distances_of_other_pairs_Å": {"Ca–Ca": 3.5, "Ni–Ni": 3.5}, "lowest_mixture_of_other_formulas": [{"formula": "Ca2NiN2", "space_group": "I4/mmm", "share_of_atoms": 0.833, "formation_energy_eV_per_atom": -0.854}, {"formula": "Ni", "share_of_atoms": 0.167}], "energy_above_that_mixture_meV_per_atom": -59}, "measured": ["Measured at an unlisted temperature: a = 3.581 Å and c = 7.010 Å (Chern and Disalvo, Journal of Solid State Chemistry, 1990; COD 1005001). The relaxed volume is 2.3% smaller.", "Measured: volume 14.98 Å³/atom (diffraction)."], "notes_on_the_results": {"notes": ["The states at the Fermi level are averaged over about 0.1 eV. Its bands overlap so little that this average may be what gives it most of them, so they and the Sommerfeld coefficient are only rough.", "Through its 4 N, Ca shares edges with 2 Ca, and corners with 8 Ca (Ca–N–Ca 91 to 180°). That count leaves out Ni.", "The relaxed crystal is itself among the listed phases, one from the Materials Project, and the Materials Project or the COD lists a sample in its space group.", "Only some starts reach its moments, and DFT often gives such a metal moments that the real one lacks, so this one's may not be real.", "Any gap is under 0.05 eV, as the valence and conduction bands touch or nearly do.", "Its bands, in r²SCAN, touch or overlap only slightly, and that functional can close a real gap.", "Along its straight Ni–N chains the spins run two up and two down, with 0.50 μB within each Ni atom's sphere."]}, "run_times": {"relaxation_and_ground_state": ["r²SCAN single point, 24 runs: from 5 s (6 atoms, 384 k-points, light settings) to 3.7 min (24 atoms, 240 k-points, spin-polarised) on 4 vCPUs, summing to 20 min.", "r²SCAN relaxation, 6 runs: from 9 s (6 atoms, 432 k-points, 5 steps) to 2.6 min (24 atoms, 108 k-points, spin-polarised, 5 steps) on 4 vCPUs, summing to 7.9 min.", "r²SCAN relaxation (6 atoms, 980 k-points, 4 steps): 8 s on 16 vCPUs (AMD EPYC).", "r²SCAN single point with band energies (24 atoms, 240 k-points, bands at 137 k-points, spin-polarised): 2.5 min on 16 vCPUs (Intel Xeon).", "r²SCAN single point with band energies, 2 runs (24 atoms, 240 k-points, spin-polarised): 1.9 min (bands at 38 k-points) and 4.5 min (bands at 7 k-points) on 4 vCPUs (Intel Xeon).", "Together these used 3.0 vCPU-hours."]}}